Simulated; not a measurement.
{"formula": "Cs2SrCo3F12", "space_group": "C2/m", "property": "magnetic ordering temperature, exchange couplings and magnons", "method": {"name": "r²SCAN+U (U = 2.3 eV on Co) fit to collinear orders' energies, with a classical Monte Carlo", "program": "The DFT code and UppASD 6.0.2", "known_error": "On oxides and fluorides with a U it was mostly too low, and came within a quarter of the measured ordering temperature for 7 of 9 in our first test but only 1 of 11 in a second, where it gave 0.1 to 2 times the measured one, and it was far too high for a ferromagnetic iodide."}, "notes": ["These values belong to the calculated collinear order, which may well not be the real one, and another order would have others.", "The couplings are from the energies of collinear orders, with the relaxed crystal held. 24 runs were made, in cells of up to 36 atoms. The k-meshes have 32 to 64 points.", "The model leaves out anisotropy, which can hold a collinear order against a small gain.", "The Curie–Weiss temperature is much rougher than an ordering temperature, and can have the wrong sign where couplings compete.", "A coupling's neighbours are the number of such pairs that an atom of its first site has, on average.", "With a U the couplings and magnons may still be too strong. Classical spins order too low, which can hide that in the temperature.", "An element's sites are numbered as they come in the structure.", "The remaining notes are on the crystal's structure and ground state.", "In our tests on five chlorides and bromides, the gap in r²SCAN with a U was up to 1.5 eV too narrow. We have tested no fluoride, whose gap may be several eV too narrow.", "r²SCAN+U can choose the wrong magnetic order, or give one to a crystal that really has none.", "With a U, an order of the d orbitals can distort a crystal far more than it really does."], "caution": "Some of these results are doubtful; see the notes after them.", "structure": {"cell": {"a": 12.493, "b": 7.421, "c": 7.645, "beta": 124.88}, "sites": [["Cs", "4i", 0.3931, 0, 0.6238], ["Sr", "2a", 0, 0, 0], ["Co", "2c", 0, 0, 0.5], ["Co", "4e", 0.25, 0.25, 0], ["F", "4i", 0.1012, 0, 0.3708], ["F", "4i", 0.2397, 0, 0.0759], ["F", "8j", 0.1149, 0.207, 0.7015], ["F", "8j", 0.1198, 0.2929, 0.0399]], "relaxed_in": "r²SCAN+U (U = 2.3 eV on Co)", "starting_structure": "a calculated one from the Alexandria database"}, "values": {"curie_temperature_K": null, "mean_field_temperature_K": null, "curie_weiss_temperature_K": -176, "model_keeps_the_order": false, "magnon_bandwidth_meV": null, "mean_spins_with_what_they_induce_μB": {"Co1": 3.0, "Co2": 4.0}, "chief_couplings": [{"pair": "Co2–Co2", "distance_Å": 3.71, "neighbours": 2, "spins": "opposed", "J_meV": -15.5}, {"pair": "Co2–Co2", "distance_Å": 6.25, "neighbours": 2, "spins": "opposed", "J_meV": -0.7}, {"pair": "Co2–Co2", "distance_Å": 6.55, "neighbours": 2, "spins": "opposed", "J_meV": -0.6}, {"pair": "Co1–Co2", "distance_Å": 3.76, "neighbours": 4, "spins": "half opposed", "J_meV": -8.3}, {"pair": "Co1–Co1", "distance_Å": 7.52, "neighbours": 4, "spins": "parallel", "J_meV": 0.36}]}, "ground_state": {"method": "r²SCAN+U", "program": "dft", "energy_above_hull_meV_per_atom": 14, "magnetic_order": "ferrimagnetic", "kind_of_order_is_decided_in_this_method": false}, "notes_on_the_results": {"notes": ["They are fitted to E = −Σ J e·e over pairs of unit vectors, so a positive J favours parallel spins. There are 14 couplings, out to 7.5 Å, which take in those of longer bonds. Of the couplings, 9 are too small to tell from none, and taken as none. The fit misses the energies by 0.10 meV per spin, where those energies span 34 meV per spin.", "All of one atom's couplings add up to: Co1 +1.45, Co2 +33.6 meV. In such a sum each counts as positive where it favours this order. In the model, parallel spins lie 34 meV per spin above this order, with the structure held.", "Cooled in UppASD, the model ends in a spiral or canted state, 1.4 meV per spin below this order. That gain is 11.2% of the cooled state's energy. In that state the Co1–Co2 pairs at 3.76 Å that are parallel in this order have a mean cosine of −0.26, and the Co1–Co2 pairs at 3.76 Å that are opposed in this order have a mean cosine of −0.26.", "In a classical Monte Carlo (UppASD) the cooled state orders at 39 K, against 130 K in mean field. Since that state isn't the collinear order that was calculated, neither of its temperatures is given as a value. In a ferrimagnet the Curie–Weiss temperature describes only the susceptibility far above the transition, and says little about the transition itself.", "With the same couplings, quantum spins that all had one S would have mean-field and Curie–Weiss temperatures (S + 1)/S times as large as these classical ones. But the model's moments differ in size, and if the real spins do too, no such factor holds.", "The remaining notes are on the crystal's structure and ground state.", "The crystal's relaxation moved far from the starting structure.", "The crystal's relaxation began in space group R-3m with 18 atoms in the primitive cell, and didn't keep that symmetry.", "The magnetic order is undecided, since the lowest states are too close to rank with confidence."]}, "run_times": {"this_property": ["r²SCAN+U single point, 24 runs (spin-polarised): from 22 s (18 atoms, 4×4×4 k-mesh) to 1.9 min (36 atoms, 36 k-points) on 16 vCPUs, summing to 26 min.", "UppASD, classical Heisenberg Monte Carlo temperature scan with the model's ground state (3 spins and 12 couplings per cell, supercells of some thousands of spins): 32 s on 16 vCPUs (AMD EPYC).", "Together these used 7.2 vCPU-hours."]}}